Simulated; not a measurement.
{"formula": "UPu4S10", "space_group": "I4/m", "property": "vacancy", "of": {"defect": "Pu vacancy", "charge": 0}, "method": {"name": "r²SCAN supercell, relaxed in a fixed cell", "program": "dft", "known_error": "In 25 pure metals the vacancy's energy was 0.3 eV from the measured one on average and up to 1.1 eV off; no alloy or metallic compound was checked, and of magnetic compounds only two oxides, whose O vacancies were 0.3 and 0.9 eV too high."}, "notes": ["The values leave out spin–orbit coupling.", "The remaining notes are on the crystal's structure and ground state.", "A partly filled 5f shell has several states in r²SCAN, and a calculation can end in one that is up to 0.1 eV per atom above the lowest, with another gap and another ranking of the magnetic orders.", "The ground state's moments on uranium and plutonium are the spins alone, without the orbital moments that spin–orbit coupling brings. The real moments on uranium and plutonium, and their order, may be quite different, or they may vanish.", "r²SCAN puts the filled 5f levels of uranium and plutonium too high and the empty ones too low, which can close a gap, and then makes its magnetic order unreliable.", "r²SCAN can give a metal moments that are too large, or that the real one lacks, and can choose the wrong order."], "caution": "Some of these results are doubtful; see the notes after them.", "values": {"formation_energy_with_its_atom_put_in_its_element_eV": null, "element_as": null, "change_of_net_moment_muB": null}, "structure": {"cell": {"a": 10.283, "c": 6.428}, "sites": [["U", "2a", 0, 0, 0], ["Pu", "8h", 0.1994, 0.3993, 0], ["S", "4d", 0, 0.5, 0.25], ["S", "16i", 0.0982, 0.1979, 0.2491]], "relaxed_in": "r²SCAN", "starting_structure": "a calculated one from the Alexandria database"}, "ground_state": {"method": "r²SCAN", "program": "dft", "energy_above_hull_meV_per_atom": 18, "magnetic_order": "ferromagnetic", "kind_of_order_is_decided_in_this_method": false}, "notes_on_the_results": {"notes": ["Another defect let the crystal relax to a form that is 8 meV per atom lower, so the crystal may be unstable, though in a metal so small a gain may come from the sampling of k-points.", "Its energy isn't settled. The supercell's run with the atom put back didn't finish, so it isn't known how much the crystal itself gains by distorting. In a supercell of 60 atoms that repeats every 12.1 Å, the calculation gave 7.92 eV for the vacancy, against distorted δ-Pu (space group I4/mmm, not its usual form, antiferromagnetic in r²SCAN, unlike the real metal). The cell's net moment changed by −8.00 μB. A lone vacancy's energy in this crystal may be very different, so nothing here counts as a value. A learned potential (PET-OMat) gave DFT its first guess.", "The remaining notes are on the crystal's structure and ground state.", "The magnetic order is undecided, since a further order might lie lower by a rougher run, and the search that included it couldn't be completed.", "Spin–orbit coupling takes the ground state's density of states at the Fermi level from 0.60 to 0.88 per eV per atom. So large a change may come from a sharp peak, and is then unreliable."]}, "run_times": {"this_property": ["The learned potential PET-OMat, relaxations of a supercell with a vacancy (59 atoms, 1 defect position): 30 s on 16 vCPUs (AMD EPYC).", "r²SCAN relaxation in a fixed cell, with its SCF unconverged, 4 runs (3×3×3 k-mesh, spin-polarised): from 13 min (60 atoms) to 55 min (59 atoms) on 16 vCPUs, summing to 2.5 h.", "r²SCAN relaxation in a fixed cell (59 atoms, 3×3×3 k-mesh, spin-polarised, 4 steps): 2.2 h on 32 vCPUs (Intel Xeon).", "r²SCAN relaxation in a fixed cell, out of memory (59 atoms, 3×3×3 k-mesh, spin-polarised): 3 s on 32 vCPUs (Intel Xeon).", "r²SCAN single point, 2 runs (15 atoms, spin-polarised): 56 s (108 k-points) and 2.5 min (384 k-points) on 16 vCPUs (Intel Xeon).", "r²SCAN single point, 2 runs (59 atoms, spin-polarised): 80 min (3×3×3 k-mesh) and 2.8 h (96 k-points) on 32 vCPUs.", "r²SCAN single point, with its SCF unconverged, 2 runs (59 atoms, spin-polarised): 31 min (3×3×3 k-mesh) and 2.8 h (96 k-points) on 16 vCPUs (Intel Xeon).", "r²SCAN relaxation in a fixed cell, unfinished (60 atoms, 3×3×3 k-mesh, spin-polarised): 5.0 h on 32 vCPUs (Intel Xeon).", "Together these used 455 vCPU-hours.", "Its runs, timed or not, include those on the perfect crystal, but not any shared ones behind its element's energy."]}}